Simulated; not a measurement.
{"formula": "ScCoB2", "space_group": "Pnma", "property": "Bader charges", "method": {"name": "r²SCAN, with Bader's analysis of the density", "program": "our DFT code", "known_error": "In our tests on over 100 crystals, our DFT code's and VASP's mean charges of an element differed by 0.01 e in the median, and by about 0.3 e at most, in perchlorates, where our DFT code's match a calculation with all the electrons."}, "notes": ["A Bader charge is not an oxidation state: in a salt it's usually smaller, and in an alloy it also counts how the atoms share the space.", "Our own script averages the atoms' charges, and gives any maximum of the density on a bond between two like atoms of a non-metal or metalloid to those atoms.", "Electrons between the atoms, as in an electride, count as an atom's unless the density has a maximum there.", "The remaining notes are on the crystal's structure and ground state.", "r²SCAN puts the magnetic metals Cr, Fe and Co too low in energy beside many of their compounds, so one that has been made can seem unstable, most of all where that element is among its competing phases."], "values": {"mean_charges_e": {"Sc": 1.59, "Co": -0.19, "B": -0.7}, "mean_basin_volumes_Å3": {"Sc": 9.6, "Co": 12.0, "B": 9.2}}, "structure": {"cell": {"a": 5.495, "b": 5.045, "c": 5.781}, "sites": [["Sc", "4c", 0.0032, 0.25, 0.1623], ["Co", "4c", 0.1807, 0.25, 0.6723], ["B", "8d", 0.1381, 0.5831, 0.4601]], "relaxed_in": "r²SCAN", "starting_structure": "a calculated one from the Alexandria database"}, "ground_state": {"method": "r²SCAN", "program": "our DFT code", "energy_above_hull_meV_per_atom": 28, "magnetic_order": "none"}, "run_times": {"this_property": ["Our DFT code, r²SCAN single point with Bader charges (16 atoms, 560 k-points): 16 s on 16 vCPUs (AMD EPYC)."]}}